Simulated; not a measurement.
{"formula": "Sr2ZrGeO6", "space_group": "Fm-3m", "property": "band gap", "method": {"name": "HSE06, without phonons or spin–orbit coupling, but for the values that name the coupling", "program": "dft"}, "structure": {"cell": {"a": 7.925}, "sites": [["Sr", "8c", 0.25, 0.25, 0.25], ["Zr", "4a", 0, 0, 0], ["Ge", "4b", 0.5, 0.5, 0.5], ["O", "24e", 0.2611, 0, 0]], "relaxed_in": "r²SCAN", "starting_structure": "a calculated one from the Materials Project"}, "values": {"band_gap_eV": 5.93, "gap_type": "direct", "valence_top_at": "Γ", "conduction_bottom_at": "Γ", "least_direct_gap_eV": 5.93, "band_gap_with_spin_orbit_eV": 5.9}, "ground_state": {"method": "r²SCAN", "program": "dft", "energy_above_hull_meV_per_atom": 5, "band_gap_eV": 4.84, "magnetic_order": "none"}, "notes_on_the_results": {"notes": ["The gap with spin–orbit coupling is HSE06's, less the 0.03 eV that the coupling takes from the gap in r²SCAN on this structure."], "on_the_method": {"known_error": "In our tests on crystals other than halides to which it gave 4 to 6 eV, HSE06 missed 14 measured band gaps by 0.4 eV on average, nearly always too narrow, and 28 edges of absorption by as much, either way."}}, "run_times": {"this_property": ["HSE06 single point (10 atoms, 4×4×4 k-mesh): 11 s on 16 vCPUs (AMD EPYC).", "r²SCAN+SOC single point with band energies (10 atoms, 4×4×4 k-mesh, with a search for the band edges over many further k-points): 5 s on 16 vCPUs (AMD EPYC).", "Together these used 4.3 vCPU-minutes.", "Of these, the runs added for a study of the band edges with spin–orbit coupling (methods run: r²SCAN+SOC) used 80 vCPU-seconds.", "A calculation may also rest on runs that weren't added for it."]}}